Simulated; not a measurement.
{"formula": "Y8RhPt5", "space_group": "I-4", "property": "orbital make-up of the electronic states", "method": {"name": "r²SCAN, with Löwdin's projections of the states", "program": "our DFT code", "known_error": "In our tests on 61 crystals, our DFT code and VASP agreed within 0.05 eV on a centre and 1 point on a share nine times in ten, but another choice of orbitals often changes a share by 10 to 60% of itself, and typically moves a centre by 0.1 eV, or by 0.3 for an early metal's d and 0.7 for a metal's p."}, "notes": ["Our DFT code projects the states on free atoms' orbitals, made orthogonal by Löwdin's method, and our own script averages over energy, so counts and shares are approximate.", "A shell's centre is the mean energy of the middle 80% of its filled states, over all its element's atoms, and its marks are the means around their 10% and 90% points. Its count includes its share of the bonds, so a formally empty shell has one too.", "Energies are from the Fermi level, and states are counted down to −12 eV, or −17 for Y 4d. A shell may have gaps between its marks, so its centre is a mean and needn't be a level. Weight in a distant band can pull a mark far out, and the centre too.", "Densities of states are of both spins, and are converged to about 5%, except beside narrow peaks and in dips. Those at the Fermi level are averaged over about 0.1 eV, so beside a steep edge they take in its tail.", "The rest of the states lies in shells that aren't named, such as most elements' outer s, or in no orbital, as between the atoms. Most metals' empty p shells aren't projected on, so their neighbours' counts and shares take in part of that weight.", "The d shell of Y is wide enough to take in part of the neighbours' states, so its weight in the filled states and at the Fermi level can be too high.", "These states are calculated without spin–orbit coupling, which would split Pt 5d."], "structure": {"cell": {"a": 8.678, "c": 8.724}, "sites": [["Y", "8g", 0.0595, 0.3081, 0.9401], ["Y", "8g", 0.0643, 0.1869, 0.3128], ["Rh", "2a", 0, 0, 0], ["Pt", "2c", 0, 0.5, 0.25], ["Pt", "8g", 0.1249, 0.2487, 0.627]], "relaxed_in": "r²SCAN", "starting_structure": "a calculated one from the Alexandria database"}, "values": {"filled_shells": {"Y 4d": {"electrons_per_atom": 2.0, "centre_eV": -2.72, "lower_mark_eV": -4.5, "upper_mark_eV": -0.4}, "Rh 4d": {"electrons_per_atom": 8.5, "centre_eV": -2.49, "lower_mark_eV": -3.3, "upper_mark_eV": -2.0}, "Pt 5d": {"electrons_per_atom": 9.0, "centre_eV": -3.72, "lower_mark_eV": -4.4, "upper_mark_eV": -2.9}}, "states_at_the_fermi_level_per_eV_per_atom": 0.5, "mean_states_per_eV_per_atom_in_ranges_from_the_fermi_level": {"−1.5 to 0 eV": 0.42, "−0.3 to 0 eV": 0.55, "0 to 0.3 eV": 0.5, "0 to 1.5 eV": 1.01}, "shares_at_the_fermi_level_percent": {"Y 4d": 65, "Pt 5d": 8, "Rh 4d": 3, "the rest": 25}, "states_at_the_fermi_level_per_eV_per_atom_of_its_element": {"Y 4d": 0.57, "Rh 4d": 0.19, "Pt 5d": 0.11}}, "ground_state": {"method": "r²SCAN", "program": "our DFT code", "energy_above_hull_meV_per_atom": 37, "magnetic_order": "none"}, "notes_on_the_results": {"notes": ["Within 1.5 eV of the Fermi level the density of states, per eV and atom and averaged over about 0.1 eV, is highest (1.46) at +0.60 eV. Within 1.5 eV of the Fermi level it is lowest (0.28) at −1.25 eV."]}, "run_times": {"this_property": ["Our DFT code, r²SCAN single point with density of states (14 atoms, 6×6×6 k-mesh, 11×11×11 k-mesh for the density of states): 61 s on 16 vCPUs (AMD EPYC)."]}}